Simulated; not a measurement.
{"material": "amorphous Co₇₉Zr₁₃Si₈", "nominal_atomic_percent": {"Co": 79.0, "Si": 8.0, "Zr": 13.0}, "how_its_cells_were_made": "The learned potential PET-OMat-S 1.0 cooled 4 melts of about 100 atoms (starting temperature 1900 to 2000 K) at 21 to 22 K/ps, with its pressure corrected to DFT's, to 45% of their starting temperature, and then to 300 K in a few ps. VASP, in r²SCAN at one k-point, with collinear spin from a ferromagnetic start, then relaxed each glass's atoms and volume at 0 K. So fast a quench leaves more disorder than a real glass has, and the composition may really crystallise or unmix.", "cell": "Number 2 of 4. One cell's values scatter about the glass's.", "atoms_in_the_cell": {"Co": 80, "Si": 8, "Zr": 13}, "structure": {"method": "A learned potential's quench, relaxed in r²SCAN by VASP.", "cubic_cell_side_angstrom": 10.777, "positions_angstrom": {"Co": [[0.6, 6.94, 4.69], [0.7, 8.54, 6.59], [2.7, 3.14, 4.03], [9.02, 2.16, 9.71], [2.71, 7.93, 2.75], [6.84, 5.42, 4.83], [0.49, 8.39, 1.97], [10.59, 4.95, 6.11], [7.87, 5.22, 7.25], [10.6, 0.19, 2.73], [6.4, 8.85, 8.1], [1.92, 5.12, 10.26], [4.93, 1.77, 4.61], [0.42, 2.52, 3.01], [0.63, 0.02, 7.02], [10.4, 5.56, 8.69], [7.55, 2.91, 7.96], [2.25, 3.63, 1.62], [5.0, 1.89, 7.26], [5.27, 10.6, 6.34], [6.12, 6.58, 8.45], [0.94, 4.73, 3.65], [2.62, 1.22, 7.85], [10.62, 8.27, 8.96], [3.67, 1.42, 1.0], [7.49, 7.4, 6.54], [4.84, 7.5, 1.85], [4.06, 8.03, 8.04], [7.19, 1.46, 5.87], [5.88, 4.24, 8.73], [4.46, 2.98, 2.45], [7.09, 8.12, 4.32], [4.74, 4.28, 4.45], [2.93, 7.5, 5.28], [8.6, 3.56, 5.75], [4.24, 3.8, 0.01], [9.44, 4.22, 3.61], [5.27, 8.25, 5.97], [1.45, 6.14, 1.8], [8.38, 4.66, 1.28], [5.65, 5.03, 2.37], [7.41, 9.78, 6.1], [6.15, 3.54, 6.17], [9.25, 1.91, 4.2], [4.07, 5.95, 9.46], [10.75, 3.73, 10.09], [2.96, 0.9, 5.5], [8.95, 6.23, 4.84], [9.11, 9.33, 7.55], [6.81, 10.74, 4.12], [9.76, 10.68, 9.36], [9.27, 8.7, 3.14], [3.19, 5.68, 3.44], [2.2, 2.69, 9.96], [10.01, 6.38, 2.73], [9.52, 9.64, 0.9], [9.77, 3.5, 7.83], [2.16, 10.13, 1.76], [9.38, 10.64, 5.04], [7.61, 6.43, 2.7], [5.68, 0.83, 2.21], [9.3, 1.22, 7.07], [9.08, 2.44, 1.65], [8.37, 7.12, 8.78], [10.72, 4.32, 1.51], [0.43, 1.71, 8.62], [8.31, 4.69, 9.64], [3.63, 3.8, 8.47], [0.76, 9.62, 10.6], [5.67, 0.09, 10.62], [3.4, 3.22, 6.25], [3.02, 9.56, 6.46], [9.84, 6.94, 6.99], [8.05, 0.58, 0.34], [1.41, 3.86, 7.81], [7.94, 9.08, 9.94], [4.34, 10.29, 8.53], [2.68, 0.15, 10.12], [5.33, 8.49, 10.15], [8.34, 0.39, 2.61]], "Si": [[1.93, 9.43, 8.47], [5.14, 6.88, 4.0], [2.15, 5.03, 5.55], [2.36, 1.16, 3.08], [9.44, 8.43, 5.36], [4.44, 1.76, 9.51], [3.68, 5.63, 1.15], [4.26, 9.72, 1.18]], "Zr": [[2.62, 7.89, 10.69], [0.55, 1.39, 0.65], [6.92, 9.07, 1.68], [1.84, 6.6, 7.8], [7.04, 2.97, 3.45], [6.57, 2.78, 0.25], [0.63, 2.36, 5.65], [1.19, 9.7, 4.37], [9.9, 6.77, 0.22], [4.38, 9.78, 3.94], [4.67, 5.72, 6.59], [7.06, 0.51, 8.49], [6.4, 6.14, 0.14]]}}, "density": {"method": "The volume that VASP's r²SCAN gave after the learned potential's quench.", "known_error": "Against 31 measured amorphous metals it was 3% high on average, and its root-mean-square error in a change was 9%.", "g_per_cm3": 8.12}}